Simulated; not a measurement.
{"formula": "Ba2YCu3O7", "space_group": "Pmmm", "property": "plasma frequency and Fermi velocity", "method": {"name": "r²SCAN", "program": "The DFT code and BoltzTraP2 26.3.1", "known_error": "In our tests on 28 metals, its plasma frequencies missed the measured ones by 13% in the median and were mostly too high, most of all in the magnets Fe and FeSn, at 1.7 and 2.6 times the measured."}, "notes": ["BoltzTraP2 interpolated the bands from 296 irreducible k-points. The sums over the Fermi surface are at 300 K, without spin–orbit coupling. The plasma frequency is Drude's, unscreened. All electrons are taken to have one mean free path λ, which isn't calculated. Correlations that make electrons heavier are left out.", "These are the figures of the magnetic order that is given, and can change much with that order.", "The remaining notes are on the crystal's structure and ground state.", "Without a U, r²SCAN can turn an insulating oxide or halide with moments into a metal.", "r²SCAN can give a metal moments that are too large, or that the real one lacks, and can choose the wrong order."], "values": {"plasma_frequency_eV": 2.26, "rms_fermi_velocity_1e5_m_per_s": 3.74, "resistivity_times_mean_free_path_1e-16_ohm_m2": 37.3, "lowest_plasma_frequency_eV": 0.48, "highest_plasma_frequency_eV": 3.39, "resistivity_times_mean_free_path_along_best_axis_1e-16_ohm_m2": 17.5, "resistivity_times_mean_free_path_along_worst_axis_1e-16_ohm_m2": 652}, "measured": ["Measured: plasma energy 3.1 eV (300 K, optical reflectance and EELS).", "Measured: plasma energy 3 eV (ceramic, from integral of optical conductivity, infrared reflectivity)."], "structure": {"cell": {"a": 3.819, "b": 3.868, "c": 11.639}, "sites": [["Ba", "2q", 0, 0, 0.318], ["Y", "1a", 0, 0, 0], ["Cu", "1h", 0.5, 0.5, 0.5], ["Cu", "2t", 0.5, 0.5, 0.1455], ["O", "1d", 0.5, 0, 0.5], ["O", "2r", 0, 0.5, 0.1221], ["O", "2s", 0.5, 0, 0.1224], ["O", "2t", 0.5, 0.5, 0.3411]], "relaxed_in": "r²SCAN", "starting_structure": "a measured one from the Crystallography Open Database"}, "ground_state": {"method": "r²SCAN", "program": "dft", "energy_above_hull_meV_per_atom": 9, "magnetic_order": "antiferromagnetic"}, "notes_on_the_results": {"notes": ["The plasma frequency is 3.39 eV along b, 1.92 along a and 0.48 along c, with a root mean square of 2.26.", "The resistivity times λ is 17.5 × 10⁻¹⁶ Ω m² along b, 45.5 along a and 652 along c, with a harmonic mean of 37.3."]}, "run_times": {"this_property": ["r²SCAN single point with band energies, 5 runs (26 atoms, 243 k-points, spin-polarised): from 41 s (bands at 50 k-points) to 2.8 min (bands at 320 k-points) on 16 vCPUs, summing to 8.2 min.", "BoltzTraP2, band interpolation and Boltzmann transport, 3 runs (26 atoms, 16 bands): from 3 s (50 irreducible k-points) to 4 s (296 irreducible k-points) on 4 vCPUs (AMD EPYC), summing to 11 s.", "Together these used 2.2 vCPU-hours."]}}